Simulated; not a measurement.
{"formula": "Ca6N3HBr2", "space_group": "P-3m1", "property": "electric field gradients and quadrupole couplings", "method": {"name": "r²SCAN", "program": "dft", "known_error": "In our tests on 74 crystals, 83 quadrupole couplings of various elements lay typically 10% from the measured ones, and within 25% four times in five, though small ones can be far off."}, "notes": ["The gradients are for atoms at rest. Vzz is the tensor's principal value of largest size. A coupling is the size of eQVzz/h, for the isotope's tabulated quadrupole moment Q (Stone, IAEA, INDC(NDS)-0833, 2021). A site's number counts its element's sites in the structure's order.", "Our tests had no ²H, and no ¹⁴N in a molecule. Where water or a CH₃, NH₃ or NH₄ group turns, a measured coupling is an average, and can be far smaller.", "The remaining notes are on the crystal's structure and ground state.", "The gap in r²SCAN is typically 20 to 30% too narrow, by our tests."], "values": {"sites": {"Ca1": {"Vzz_1e21_V_per_m2": 1.84, "asymmetry": 0.0, "isotope": "43Ca", "quadrupole_coupling_size_MHz": 1.82, "highest_NQR_line_MHz": 0.39}, "Ca2": {"Vzz_1e21_V_per_m2": 1.82, "asymmetry": 0.0, "isotope": "43Ca", "quadrupole_coupling_size_MHz": 1.79, "highest_NQR_line_MHz": 0.384}, "Ca3": {"Vzz_1e21_V_per_m2": 2.88, "asymmetry": 0.0, "isotope": "43Ca", "quadrupole_coupling_size_MHz": 2.84, "highest_NQR_line_MHz": 0.61}, "N1": {"Vzz_1e21_V_per_m2": 1.11, "asymmetry": 0.0, "isotope": "14N", "quadrupole_coupling_size_MHz": 0.546, "highest_NQR_line_MHz": 0.41}, "N2": {"Vzz_1e21_V_per_m2": 1.35, "asymmetry": 0.0, "isotope": "14N", "quadrupole_coupling_size_MHz": 0.669, "highest_NQR_line_MHz": 0.502}, "H": {"Vzz_1e21_V_per_m2": 0.007, "asymmetry": 0.0, "isotope": "2H", "quadrupole_coupling_size_MHz": 0.0005, "highest_NQR_line_MHz": 0.0003}, "Br": {"Vzz_1e21_V_per_m2": 10.9, "asymmetry": 0.0, "Vzz_axis": "along c", "isotope": "79Br", "quadrupole_coupling_size_MHz": 81.3, "highest_NQR_line_MHz": 40.6}}}, "structure": {"cell": {"a": 3.659, "c": 19.532}, "sites": [["Ca", "2c", 0, 0, 0.2908], ["Ca", "2d", "1/3", "2/3", 0.0625], ["Ca", "2d", "1/3", "2/3", 0.5843], ["N", "1a", 0, 0, 0], ["N", "2d", "1/3", "2/3", 0.3531], ["H", "1b", 0, 0, 0.5], ["Br", "2d", "1/3", "2/3", 0.8234]], "relaxed_in": "r²SCAN", "starting_structure": "a calculated one, made by putting other elements into a structure from the Materials Project or the Crystallography Open Database and relaxing it with the learned potential PET-OMat"}, "ground_state": {"method": "r²SCAN", "program": "dft", "energy_above_hull_meV_per_atom": 6, "magnetic_order": "none"}, "notes_on_the_results": {"notes": ["By Löwdin's projections, Br's p orbital along the axis of Vzz holds 1.77 electrons, and the two across it 1.85 each on average. These counts move charge from anions to cations, so they compare only between sites with like neighbours, and to about 0.03 electron. In our tests an imbalance of under 0.2 electron followed the gradient poorly."]}, "run_times": {"this_property": ["r²SCAN single point with electric field gradients (12 atoms, 200 k-points): 13 s on 4 vCPUs (Intel Xeon).", "r²SCAN single point (12 atoms, 200 k-points): 17 s on 4 vCPUs (Intel Xeon).", "Together these used 2.0 vCPU-minutes."]}}